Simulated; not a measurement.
{"formula": "Na3AgU2Te6", "space_group": "C2/m", "property": "magnetic ordering temperature, exchange couplings and magnons", "method": {"name": "r²SCAN linear response, with a classical Monte Carlo", "program": "The DFT code and UppASD 6.0.2", "known_error": "Our tests had too few crystals with such spins to give its error."}, "notes": ["These values belong to the calculated collinear order, which may well not be the real one, and another order would have others.", "The spins are turned slightly, with all the electrons free to relax, and the energy is mapped on E = −Σ J e·e over pairs of unit vectors, so a positive J favours parallel spins.", "The response is on a k-mesh of 54 points, with 252 empty bands and a smearing of 0.05 eV.", "The Curie–Weiss temperature is much rougher than an ordering temperature, and can have the wrong sign where couplings compete.", "With the same couplings, quantum spins S would have mean-field and Curie–Weiss temperatures (S + 1)/S times as large as these classical ones.", "The remaining notes are on the crystal's structure and ground state.", "A partly filled 5f shell has several states in r²SCAN, and a calculation can end in one that is up to 0.1 eV per atom above the lowest, with another gap and another ranking of the magnetic orders.", "The ground state's moments on uranium are the spins alone, without the orbital moments that spin–orbit coupling brings. The real moments on uranium, and their order, may be quite different, or they may vanish.", "r²SCAN+rVV10 can choose the wrong magnetic order, or give one to a crystal that really has none."], "caution": "Some of these results are doubtful; see the notes after them.", "values": {"neel_temperature_K": null}, "structure": {"cell": {"a": 7.576, "b": 13.204, "c": 7.836, "beta": 108.87}, "sites": [["Na", "2a", 0, 0, 0], ["Na", "4g", 0, 0.3343, 0], ["Ag", "2d", 0, 0.5, 0.5], ["U", "4h", 0, 0.1666, 0.5], ["Te", "4i", 0.2414, 0, 0.7373], ["Te", "8j", 0.247, 0.3314, 0.7338]], "relaxed_in": "r²SCAN+rVV10", "starting_structure": "a calculated one from the Alexandria database"}, "ground_state": {"method": "r²SCAN+rVV10", "program": "dft", "energy_above_hull_meV_per_atom": 38, "magnetic_order": "antiferromagnetic"}, "notes_on_the_results": {"notes": ["Because of the f moments of U, none of the figures below is given as a value.", "In this calculation it is an insulator, with a gap of 0.35 eV. That is judged on a k-mesh, between whose points so narrow a gap may close. Its spins are U 2.03 μB, with what they induce around them. Spin–orbit coupling is left out, and the functional describes the f moments of U badly, so what follows may be far from the truth.", "The chief couplings in meV, each with the first atom's number of such neighbours and how their spins lie: U–U +50.4 (2 at 4.38 Å, parallel), +15.6 (1 at 4.40 Å, opposed), −2.3 (2 at 7.58 Å, parallel), −2.2 (4 at 7.61 Å, opposed), −0.20 (2 at 8.97 Å, opposed).", "All of one atom's couplings add up to: U +89.2 meV. In such a sum each counts as positive where it favours this order. The model fades them out between 7 and 14 Å, and each sum is of the faded ones, though the chief couplings are given whole. In the model, parallel spins lie 6.9 meV per spin below this order, with the structure held.", "Cooled in UppASD, the model ends in another collinear order, 7.6 meV per spin below this order. That gain is 14.6% of the cooled state's energy. In that state the U–U pairs at 4.40 Å that are opposed in this order have a mean cosine of +1.00, and the U–U pairs at 7.61 Å that are opposed in this order have a mean cosine of +1.00.", "In a classical Monte Carlo (UppASD) the cooled state orders at 116 K, against 404 K in mean field. That state isn't the collinear order that was calculated. Couplings from small turns may not hold so far from the calculated order, so they suggest only that turning some spins would lower it. In one direction its order has next to no stiffness, since its layers or chains are hardly coupled or since couplings cancel, and a lone layer or chain of such spins never quite orders. So the Monte Carlo's figure is only an estimate: the temperature at which the order spreads across the finite sample that was simulated, or across one of its layers. Whether and where the real crystal orders would depend on its anisotropy and on quantum fluctuations, which are left out. The Curie–Weiss temperature is +398 K for these classical spins.", "The remaining notes are on the crystal's structure and ground state.", "The ground state's band edges weren't searched for again with spin–orbit coupling, so its gap with that may be too wide.", "In r²SCAN+rVV10, a gap as narrow as this crystal's is often half the real one, or less."]}, "run_times": {"this_property": ["r²SCAN single point (24 atoms, 24 k-points, spin-polarised, light settings): 36 s on 16 vCPUs (Intel Xeon).", "r²SCAN single point with exchange couplings (24 atoms, 54 k-points, spin-polarised): 17 min on 32 vCPUs (Intel Xeon).", "UppASD, classical Heisenberg Monte Carlo temperature scan with the model's ground state (4 spins and 120 couplings per cell, supercells of some thousands of spins): 63 s on 16 vCPUs (AMD EPYC).", "Together these used 9.5 vCPU-hours."]}}